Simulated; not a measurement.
{"formula": "Sr2GeO4", "space_group": "P2_1/c", "property": "shifts of the vibrations at Γ with pressure", "method": {"name": "harmonic modes at Γ, from force constants by perturbation theory in r²SCAN, in cells with 2% less and more volume, with the shape and atoms relaxed", "program": "The DFT code, with our own scripts for the modes and their slopes", "known_error": "In our tests on 14 insulators without moments, half of 62 measured slopes, all under 10 cm⁻¹ per GPa, were met within 0.4, and nine in ten within 1.1."}, "notes": ["A Grüneisen parameter is −d ln ν/d ln V, and a slope is that times the frequency over the bulk modulus, both at zero pressure and 0 K.", "In our tests, two codes' Grüneisen parameters differed by up to 0.15 for lines above 170 cm⁻¹, and mostly by up to 0.4 for those from 90 to 150, and none under 90 was compared. For a line near 90 cm⁻¹ that pressure softens fast, they were −5.9 and −4.4.", "Polar modes are taken at their transverse frequencies.", "The cell's angles change too, so the axes' changes needn't add up to the volume's.", "The remaining notes are on the crystal's structure and ground state.", "The gap in r²SCAN is typically 20 to 30% too narrow, by our tests."], "structure": {"cell": {"a": 5.843, "b": 7.218, "c": 11.095, "beta": 116.92}, "sites": [["Sr", "4e", 0.0193, 0.0028, 0.3002], ["Sr", "4e", 0.2994, 0.6535, 0.571], ["Ge", "4e", 0.347, 0.217, 0.5821], ["O", "4e", 0.1437, 0.1693, 0.1379], ["O", "4e", 0.2653, 0.1709, 0.9253], ["O", "4e", 0.2754, 0.5176, 0.061], ["O", "4e", 0.3268, 0.7472, 0.3081]], "relaxed_in": "r²SCAN", "starting_structure": "a calculated one from the Materials Project"}, "values": {"highest_mode_slope_cm-1_per_GPa": 5.2, "highest_mode_gruneisen_parameter": 0.57, "least_gruneisen_parameter_of_modes_from_50_cm-1": 0.3, "modes": [{"frequency_cm-1": 66, "symmetry": "Bg", "allowed_in": "Raman", "gruneisen_parameter": 0.5, "slope_cm-1_per_GPa": 0.4, "kinetic_energy_and_motion": "Sr 69%, O 19%"}, {"frequency_cm-1": 72, "symmetry": "Au", "allowed_in": "infrared", "gruneisen_parameter": 1.2, "slope_cm-1_per_GPa": 1.0, "kinetic_energy_and_motion": "Sr 61%, O 23%, Ge 17%"}, {"frequency_cm-1": 75, "symmetry": "Bu", "allowed_in": "infrared", "gruneisen_parameter": 1.2, "slope_cm-1_per_GPa": 1.0, "kinetic_energy_and_motion": "Sr 49%, Ge 27%, O 24%"}, {"frequency_cm-1": 84, "symmetry": "Ag", "allowed_in": "Raman", "gruneisen_parameter": 2.4, "slope_cm-1_per_GPa": 2.3, "kinetic_energy_and_motion": "Sr 62%, O 25%"}, {"frequency_cm-1": 93, "symmetry": "Au", "allowed_in": "infrared", "gruneisen_parameter": 2.3, "slope_cm-1_per_GPa": 2.5, "kinetic_energy_and_motion": "Sr 74%, O 23%"}, {"frequency_cm-1": 98, "symmetry": "Ag", "allowed_in": "Raman", "gruneisen_parameter": 1.6, "slope_cm-1_per_GPa": 1.8, "kinetic_energy_and_motion": "Sr 81%"}, {"frequency_cm-1": 103, "symmetry": "Bg", "allowed_in": "Raman", "gruneisen_parameter": 1.2, "slope_cm-1_per_GPa": 1.4, "kinetic_energy_and_motion": "Sr 84%"}, {"frequency_cm-1": 105, "symmetry": "Au", "allowed_in": "infrared", "gruneisen_parameter": 3.2, "slope_cm-1_per_GPa": 3.9, "kinetic_energy_and_motion": "Sr 84%"}, {"frequency_cm-1": 108, "symmetry": "Ag", "allowed_in": "Raman", "gruneisen_parameter": 1.8, "slope_cm-1_per_GPa": 2.2, "kinetic_energy_and_motion": "Sr 58%, Ge 21%, O 21%"}, {"frequency_cm-1": 109, "symmetry": "Bg", "allowed_in": "Raman", "gruneisen_parameter": 1.2, "slope_cm-1_per_GPa": 1.5, "kinetic_energy_and_motion": "Sr 65%, Ge 22%"}, {"frequency_cm-1": 113, "symmetry": "Ag", "allowed_in": "Raman", "gruneisen_parameter": 2.0, "slope_cm-1_per_GPa": 2.6, "kinetic_energy_and_motion": "Sr 81%"}, {"frequency_cm-1": 114, "symmetry": "Bg", "allowed_in": "Raman", "gruneisen_parameter": 1.6, "slope_cm-1_per_GPa": 2.1, "kinetic_energy_and_motion": "Sr 72%, Ge 16%"}, {"frequency_cm-1": 123, "symmetry": "Bu", "allowed_in": "infrared", "gruneisen_parameter": 2.1, "slope_cm-1_per_GPa": 3.0, "kinetic_energy_and_motion": "Sr 61%, O 26%"}, {"frequency_cm-1": 123, "symmetry": "Ag", "allowed_in": "Raman", "gruneisen_parameter": 2.7, "slope_cm-1_per_GPa": 3.8, "kinetic_energy_and_motion": "Sr 70%, O 27%"}, {"frequency_cm-1": 127, "symmetry": "Ag", "allowed_in": "Raman", "gruneisen_parameter": 2.0, "slope_cm-1_per_GPa": 2.9, "kinetic_energy_and_motion": "Sr 59%, O 32%"}, {"frequency_cm-1": 128, "symmetry": "Au", "allowed_in": "infrared", "gruneisen_parameter": 1.2, "slope_cm-1_per_GPa": 1.8, "kinetic_energy_and_motion": "Sr 71%, O 27%"}, {"frequency_cm-1": 133, "symmetry": "Bu", "allowed_in": "infrared", "gruneisen_parameter": 2.9, "slope_cm-1_per_GPa": 4.5, "kinetic_energy_and_motion": "Sr 74%, O 25%"}, {"frequency_cm-1": 134, "symmetry": "Ag", "allowed_in": "Raman", "gruneisen_parameter": 2.0, "slope_cm-1_per_GPa": 3.1, "kinetic_energy_and_motion": "Sr 68%, Ge 17%, O 16%"}, {"frequency_cm-1": 136, "symmetry": "Au", "allowed_in": "infrared", "gruneisen_parameter": 2.3, "slope_cm-1_per_GPa": 3.6, "kinetic_energy_and_motion": "Sr 73%, O 24%"}, {"frequency_cm-1": 137, "symmetry": "Bg", "allowed_in": "Raman", "gruneisen_parameter": 1.6, "slope_cm-1_per_GPa": 2.5, "kinetic_energy_and_motion": "Sr 61%, Ge 22%, O 16%"}, {"frequency_cm-1": 141, "symmetry": "Bu", "allowed_in": "infrared", "gruneisen_parameter": 1.4, "slope_cm-1_per_GPa": 2.2, "kinetic_energy_and_motion": "O 51%, Sr 39%"}, {"frequency_cm-1": 147, "symmetry": "Au", "allowed_in": "infrared", "gruneisen_parameter": 1.6, "slope_cm-1_per_GPa": 2.6, "kinetic_energy_and_motion": "Sr 61%, O 27%"}, {"frequency_cm-1": 152, "symmetry": "Bu", "allowed_in": "infrared", "gruneisen_parameter": 2.1, "slope_cm-1_per_GPa": 3.6, "kinetic_energy_and_motion": "O 68%, Sr 28%; turns GeO₄ groups"}, {"frequency_cm-1": 158, "symmetry": "Bg", "allowed_in": "Raman", "gruneisen_parameter": 2.6, "slope_cm-1_per_GPa": 4.7, "kinetic_energy_and_motion": "Sr 49%, O 30%, Ge 21%"}, {"frequency_cm-1": 163, "symmetry": "Bu", "allowed_in": "infrared", "gruneisen_parameter": 2.5, "slope_cm-1_per_GPa": 4.6, "kinetic_energy_and_motion": "Sr 72%, O 23%"}, {"frequency_cm-1": 165, "symmetry": "Au", "allowed_in": "infrared", "gruneisen_parameter": 2.3, "slope_cm-1_per_GPa": 4.3, "kinetic_energy_and_motion": "O 55%, Ge 24%, Sr 21%"}, {"frequency_cm-1": 168, "symmetry": "Ag", "allowed_in": "Raman", "gruneisen_parameter": 1.6, "slope_cm-1_per_GPa": 3.1, "kinetic_energy_and_motion": "O 35%, Ge 34%, Sr 31%; shifts GeO₄ groups"}, {"frequency_cm-1": 177, "symmetry": "Bg", "allowed_in": "Raman", "gruneisen_parameter": 1.92, "slope_cm-1_per_GPa": 3.9, "kinetic_energy_and_motion": "O 72%; turns GeO₄ groups"}, {"frequency_cm-1": 182, "symmetry": "Ag", "allowed_in": "Raman", "gruneisen_parameter": 1.59, "slope_cm-1_per_GPa": 3.3, "kinetic_energy_and_motion": "O 42%, Ge 32%, Sr 27%"}, {"frequency_cm-1": 182, "symmetry": "Au", "allowed_in": "infrared", "gruneisen_parameter": 1.24, "slope_cm-1_per_GPa": 2.6, "kinetic_energy_and_motion": "Ge 50%, O 34%, Sr 16%; shifts GeO₄ groups"}, {"frequency_cm-1": 183, "symmetry": "Bu", "allowed_in": "infrared", "gruneisen_parameter": 1.9, "slope_cm-1_per_GPa": 4.0, "kinetic_energy_and_motion": "O 43%, Sr 40%, Ge 17%"}, {"frequency_cm-1": 190, "symmetry": "Au", "allowed_in": "infrared", "gruneisen_parameter": 2.24, "slope_cm-1_per_GPa": 4.9, "kinetic_energy_and_motion": "Sr 48%, O 33%, Ge 19%"}, {"frequency_cm-1": 190, "symmetry": "Bg", "allowed_in": "Raman", "gruneisen_parameter": 1.84, "slope_cm-1_per_GPa": 4.0, "kinetic_energy_and_motion": "Sr 67%, O 21%"}, {"frequency_cm-1": 192, "symmetry": "Bu", "allowed_in": "infrared", "gruneisen_parameter": 2.13, "slope_cm-1_per_GPa": 4.7, "kinetic_energy_and_motion": "O 46%, Sr 39%"}, {"frequency_cm-1": 198, "symmetry": "Bg", "allowed_in": "Raman", "gruneisen_parameter": 2.32, "slope_cm-1_per_GPa": 5.3, "kinetic_energy_and_motion": "O 43%, Sr 34%, Ge 23%"}, {"frequency_cm-1": 200, "symmetry": "Ag", "allowed_in": "Raman", "gruneisen_parameter": 0.72, "slope_cm-1_per_GPa": 1.6, "kinetic_energy_and_motion": "O 91%; turns GeO₄ groups"}, {"frequency_cm-1": 205, "symmetry": "Ag", "allowed_in": "Raman", "gruneisen_parameter": 2.54, "slope_cm-1_per_GPa": 6.0, "kinetic_energy_and_motion": "Sr 41%, O 34%, Ge 25%; shifts GeO₄ groups"}, {"frequency_cm-1": 208, "symmetry": "Bg", "allowed_in": "Raman", "gruneisen_parameter": 1.46, "slope_cm-1_per_GPa": 3.5, "kinetic_energy_and_motion": "O 42%, Sr 40%, Ge 17%"}, {"frequency_cm-1": 209, "symmetry": "Au", "allowed_in": "infrared", "gruneisen_parameter": 1.54, "slope_cm-1_per_GPa": 3.7, "kinetic_energy_and_motion": "O 70%, Sr 19%; turns GeO₄ groups"}, {"frequency_cm-1": 212, "symmetry": "Bu", "allowed_in": "infrared", "gruneisen_parameter": 1.68, "slope_cm-1_per_GPa": 4.1, "kinetic_energy_and_motion": "Sr 58%, O 36%"}, {"frequency_cm-1": 217, "symmetry": "Bg", "allowed_in": "Raman", "gruneisen_parameter": 1.08, "slope_cm-1_per_GPa": 2.7, "kinetic_energy_and_motion": "O 60%, Sr 24%, Ge 16%"}, {"frequency_cm-1": 227, "symmetry": "Bu", "allowed_in": "infrared", "gruneisen_parameter": 1.07, "slope_cm-1_per_GPa": 2.8, "kinetic_energy_and_motion": "O 76%, Sr 18%; turns GeO₄ groups"}, {"frequency_cm-1": 233, "symmetry": "Au", "allowed_in": "infrared", "gruneisen_parameter": 1.4, "slope_cm-1_per_GPa": 3.7, "kinetic_energy_and_motion": "O 91%; turns GeO₄ groups"}, {"frequency_cm-1": 237, "symmetry": "Bg", "allowed_in": "Raman", "gruneisen_parameter": 1.08, "slope_cm-1_per_GPa": 2.9, "kinetic_energy_and_motion": "O 88%; turns GeO₄ groups"}, {"frequency_cm-1": 241, "symmetry": "Ag", "allowed_in": "Raman", "gruneisen_parameter": 1.11, "slope_cm-1_per_GPa": 3.1, "kinetic_energy_and_motion": "O 84%; turns GeO₄ groups"}, {"frequency_cm-1": 293, "symmetry": "Ag", "allowed_in": "Raman", "gruneisen_parameter": 0.67, "slope_cm-1_per_GPa": 2.2, "kinetic_energy_and_motion": "O 95%; bends GeO₄ groups"}, {"frequency_cm-1": 293, "symmetry": "Bu", "allowed_in": "infrared", "gruneisen_parameter": 0.68, "slope_cm-1_per_GPa": 2.3, "kinetic_energy_and_motion": "O 87%; bends GeO₄ groups"}, {"frequency_cm-1": 309, "symmetry": "Au", "allowed_in": "infrared", "gruneisen_parameter": 0.66, "slope_cm-1_per_GPa": 2.3, "kinetic_energy_and_motion": "O 93%; bends GeO₄ groups"}, {"frequency_cm-1": 315, "symmetry": "Au", "allowed_in": "infrared", "gruneisen_parameter": 0.78, "slope_cm-1_per_GPa": 2.8, "kinetic_energy_and_motion": "O 91%; bends GeO₄ groups"}, {"frequency_cm-1": 325, "symmetry": "Bg", "allowed_in": "Raman", "gruneisen_parameter": 0.65, "slope_cm-1_per_GPa": 2.4, "kinetic_energy_and_motion": "O 91%; bends GeO₄ groups"}, {"frequency_cm-1": 334, "symmetry": "Bu", "allowed_in": "infrared", "gruneisen_parameter": 0.3, "slope_cm-1_per_GPa": 1.1, "kinetic_energy_and_motion": "O 70%, Ge 30%; bends GeO₄ groups"}, {"frequency_cm-1": 342, "symmetry": "Ag", "allowed_in": "Raman", "gruneisen_parameter": 0.61, "slope_cm-1_per_GPa": 2.4, "kinetic_energy_and_motion": "O 98%; bends GeO₄ groups"}, {"frequency_cm-1": 343, "symmetry": "Bg", "allowed_in": "Raman", "gruneisen_parameter": 0.57, "slope_cm-1_per_GPa": 2.2, "kinetic_energy_and_motion": "O 96%; bends GeO₄ groups"}, {"frequency_cm-1": 343, "symmetry": "Bu", "allowed_in": "infrared", "gruneisen_parameter": 0.39, "slope_cm-1_per_GPa": 1.5, "kinetic_energy_and_motion": "O 70%, Ge 28%; bends GeO₄ groups"}, {"frequency_cm-1": 346, "symmetry": "Au", "allowed_in": "infrared", "gruneisen_parameter": 0.4, "slope_cm-1_per_GPa": 1.6, "kinetic_energy_and_motion": "O 68%, Ge 30%; bends GeO₄ groups"}, {"frequency_cm-1": 363, "symmetry": "Au", "allowed_in": "infrared", "gruneisen_parameter": 0.46, "slope_cm-1_per_GPa": 1.9, "kinetic_energy_and_motion": "O 77%, Ge 22%; bends GeO₄ groups"}, {"frequency_cm-1": 363, "symmetry": "Bu", "allowed_in": "infrared", "gruneisen_parameter": 0.47, "slope_cm-1_per_GPa": 1.9, "kinetic_energy_and_motion": "O 81%, Ge 19%; bends GeO₄ groups"}, {"frequency_cm-1": 370, "symmetry": "Ag", "allowed_in": "Raman", "gruneisen_parameter": 0.42, "slope_cm-1_per_GPa": 1.8, "kinetic_energy_and_motion": "O 80%, Ge 19%; bends GeO₄ groups"}, {"frequency_cm-1": 391, "symmetry": "Bg", "allowed_in": "Raman", "gruneisen_parameter": 0.43, "slope_cm-1_per_GPa": 1.9, "kinetic_energy_and_motion": "O 84%; bends GeO₄ groups"}, {"frequency_cm-1": 394, "symmetry": "Bg", "allowed_in": "Raman", "gruneisen_parameter": 0.39, "slope_cm-1_per_GPa": 1.8, "kinetic_energy_and_motion": "O 81%, Ge 15%; bends GeO₄ groups"}, {"frequency_cm-1": 396, "symmetry": "Ag", "allowed_in": "Raman", "gruneisen_parameter": 0.34, "slope_cm-1_per_GPa": 1.5, "kinetic_energy_and_motion": "O 83%, Ge 17%; bends GeO₄ groups"}, {"frequency_cm-1": 397, "symmetry": "Bu", "allowed_in": "infrared", "gruneisen_parameter": 0.66, "slope_cm-1_per_GPa": 3.0, "kinetic_energy_and_motion": "O 85%; bends GeO₄ groups"}, {"frequency_cm-1": 398, "symmetry": "Ag", "allowed_in": "Raman", "gruneisen_parameter": 0.58, "slope_cm-1_per_GPa": 2.7, "kinetic_energy_and_motion": "O 73%, Ge 22%; bends GeO₄ groups"}, {"frequency_cm-1": 412, "symmetry": "Au", "allowed_in": "infrared", "gruneisen_parameter": 0.47, "slope_cm-1_per_GPa": 2.2, "kinetic_energy_and_motion": "O 88%; bends GeO₄ groups"}, {"frequency_cm-1": 421, "symmetry": "Bg", "allowed_in": "Raman", "gruneisen_parameter": 0.6, "slope_cm-1_per_GPa": 2.9, "kinetic_energy_and_motion": "O 80%, Ge 15%; bends GeO₄ groups"}, {"frequency_cm-1": 668, "symmetry": "Ag", "allowed_in": "Raman", "gruneisen_parameter": 0.74, "slope_cm-1_per_GPa": 5.7, "kinetic_energy_and_motion": "O 83%, Ge 17%; stretches Ge–O antisymmetrically"}, {"frequency_cm-1": 682, "symmetry": "Bg", "allowed_in": "Raman", "gruneisen_parameter": 0.73, "slope_cm-1_per_GPa": 5.7, "kinetic_energy_and_motion": "O 83%, Ge 17%; stretches Ge–O antisymmetrically"}, {"frequency_cm-1": 683, "symmetry": "Bu", "allowed_in": "infrared", "gruneisen_parameter": 0.74, "slope_cm-1_per_GPa": 5.8, "kinetic_energy_and_motion": "O 85%, Ge 15%; stretches Ge–O antisymmetrically"}, {"frequency_cm-1": 701, "symmetry": "Au", "allowed_in": "infrared", "gruneisen_parameter": 0.83, "slope_cm-1_per_GPa": 6.6, "kinetic_energy_and_motion": "O 83%, Ge 17%; stretches Ge–O antisymmetrically"}, {"frequency_cm-1": 709, "symmetry": "Bu", "allowed_in": "infrared", "gruneisen_parameter": 0.83, "slope_cm-1_per_GPa": 6.8, "kinetic_energy_and_motion": "O 82%, Ge 18%; stretches Ge–O antisymmetrically"}, {"frequency_cm-1": 711, "symmetry": "Ag", "allowed_in": "Raman", "gruneisen_parameter": 0.86, "slope_cm-1_per_GPa": 7.0, "kinetic_energy_and_motion": "O 82%, Ge 18%; stretches Ge–O antisymmetrically"}, {"frequency_cm-1": 717, "symmetry": "Bg", "allowed_in": "Raman", "gruneisen_parameter": 0.8, "slope_cm-1_per_GPa": 6.6, "kinetic_energy_and_motion": "O 81%, Ge 19%; stretches Ge–O antisymmetrically"}, {"frequency_cm-1": 723, "symmetry": "Au", "allowed_in": "infrared", "gruneisen_parameter": 0.71, "slope_cm-1_per_GPa": 5.9, "kinetic_energy_and_motion": "O 87%; stretches Ge–O"}, {"frequency_cm-1": 739, "symmetry": "Bu", "allowed_in": "infrared", "gruneisen_parameter": 0.87, "slope_cm-1_per_GPa": 7.3, "kinetic_energy_and_motion": "O 91%; stretches Ge–O"}, {"frequency_cm-1": 745, "symmetry": "Ag", "allowed_in": "Raman", "gruneisen_parameter": 0.84, "slope_cm-1_per_GPa": 7.1, "kinetic_energy_and_motion": "O 88%; stretches Ge–O"}, {"frequency_cm-1": 756, "symmetry": "Au", "allowed_in": "infrared", "gruneisen_parameter": 0.83, "slope_cm-1_per_GPa": 7.2, "kinetic_energy_and_motion": "O 84%, Ge 16%; stretches Ge–O antisymmetrically"}, {"frequency_cm-1": 760, "symmetry": "Bg", "allowed_in": "Raman", "gruneisen_parameter": 0.84, "slope_cm-1_per_GPa": 7.3, "kinetic_energy_and_motion": "O 91%; stretches Ge–O"}, {"frequency_cm-1": 780, "symmetry": "Ag", "allowed_in": "Raman", "gruneisen_parameter": 0.59, "slope_cm-1_per_GPa": 5.3, "kinetic_energy_and_motion": "O 93%; stretches Ge–O"}, {"frequency_cm-1": 782, "symmetry": "Bg", "allowed_in": "Raman", "gruneisen_parameter": 0.58, "slope_cm-1_per_GPa": 5.2, "kinetic_energy_and_motion": "O 89%; stretches Ge–O"}, {"frequency_cm-1": 793, "symmetry": "Au", "allowed_in": "infrared", "gruneisen_parameter": 0.59, "slope_cm-1_per_GPa": 5.3, "kinetic_energy_and_motion": "O 93%; stretches Ge–O"}, {"frequency_cm-1": 800, "symmetry": "Bu", "allowed_in": "infrared", "gruneisen_parameter": 0.57, "slope_cm-1_per_GPa": 5.2, "kinetic_energy_and_motion": "O 91%; stretches Ge–O"}], "bulk_modulus_GPa": 87, "percent_change_of_axes_for_1_percent_of_volume": {"a": 0.37, "b": 0.28, "c": 0.36}}, "ground_state": {"method": "r²SCAN", "program": "dft", "energy_above_hull_meV_per_atom": 0, "magnetic_order": "none"}, "notes_on_the_results": {"notes": ["A separate calculation of its harmonic spectrum, by frozen waves, found no imaginary mode at its own wavevectors."]}, "run_times": {"this_property": ["r²SCAN relaxation in a fixed cell, 7 runs (28 atoms, 90 k-points): from 22 s (1 step) to 59 s (4 steps) on 16 vCPUs (AMD EPYC), summing to 3.9 min.", "r²SCAN DFPT Γ-point phonons with their ground state, 3 runs (28 atoms, 24 k-points): 60 s to 2.1 min each on 16 vCPUs (AMD EPYC), summing to 4.5 min.", "Together these used 2.2 vCPU-hours."]}}